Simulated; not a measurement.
{"formula": "Sn2TeSe", "space_group": "R-3m", "property": "orbital make-up of the electronic states", "method": {"name": "r²SCAN+rVV10, with Löwdin's projections of the states", "program": "our DFT code", "known_error": "In our tests on 61 crystals, our DFT code and VASP agreed within 0.05 eV on a centre and 1 point on a share nine times in ten, but another choice of orbitals often changes a share by 10 to 60% of itself, and typically moves a centre by 0.1 eV, or by 0.3 for an early metal's d and 0.7 for a metal's p."}, "notes": ["Our DFT code projects the states on free atoms' orbitals, made orthogonal by Löwdin's method, and our own script averages over energy, so counts and shares are approximate.", "A shell's centre is the mean energy of the middle 80% of its filled states, over all its element's atoms, and its marks are the means around their 10% and 90% points. Its count includes its share of the bonds, so a formally empty shell has one too.", "Energies are from the Fermi level, and states are counted down to −17 eV. A shell may have gaps between its marks, so its centre is a mean and needn't be a level. Weight in a distant band can pull a mark far out, and the centre too.", "Densities of states are of both spins, and are converged to about 5%, except beside narrow peaks and in dips. Those at the Fermi level are averaged over about 0.1 eV, so beside a steep edge they take in its tail.", "The rest of the states lies in shells that aren't named, such as most elements' outer s, or in no orbital, as between the atoms.", "These states are calculated without spin–orbit coupling, which would split Se 4p, Sn 5p and Te 5p.", "The remaining notes are on the crystal's structure and ground state.", "The ground state's two gaps alone don't show whether spin–orbit coupling has inverted the bands."], "caution": "The crystal's structure or ground state is in some doubt; see the notes after the results.", "structure": {"cell": {"a": 4.359, "c": 21.273}, "sites": [["Sn", "6c", 0, 0, 0.2445], ["Te", "3a", 0, 0, 0], ["Se", "3b", 0, 0, 0.5]], "relaxed_in": "r²SCAN+rVV10", "starting_structure": "a calculated one from the Alexandria database"}, "values": {"filled_shells": {"Sn 5s": {"electrons_per_atom": 1.9, "centre_eV": -6.63, "lower_mark_eV": -9.5, "upper_mark_eV": -1.4}, "Sn 5p": {"electrons_per_atom": 1.9, "centre_eV": null, "lower_mark_eV": null, "upper_mark_eV": -1.7}, "Te 5s": {"electrons_per_atom": 1.8, "centre_eV": -11.9, "lower_mark_eV": -12.6, "upper_mark_eV": -8.0}, "Te 5p": {"electrons_per_atom": 4.3, "centre_eV": -3.38, "lower_mark_eV": -7.0, "upper_mark_eV": -1.4}, "Se 4p": {"electrons_per_atom": 4.5, "centre_eV": -3.73, "lower_mark_eV": -7.1, "upper_mark_eV": -1.5}}, "states_at_the_fermi_level_per_eV_per_atom": 0.006, "mean_states_per_eV_per_atom_in_ranges_from_the_fermi_level": {"−1.5 to 0 eV": 0.31, "−0.3 to 0 eV": 0.007, "0 to 0.3 eV": 0.041, "0 to 1.5 eV": 0.48}, "shares_at_the_fermi_level_percent": {"Sn 5p": 59, "Te 5s": 9, "Sn 5s": 7, "Te 5p": 7, "Se 4p": 7, "the rest": 11}, "states_at_the_fermi_level_per_eV_per_atom_of_its_element": {"Sn 5s": 0.001, "Sn 5p": 0.007, "Te 5s": 0.002, "Te 5p": 0.002, "Se 4p": 0.002}}, "ground_state": {"method": "r²SCAN+rVV10", "program": "our DFT code", "energy_above_hull_meV_per_atom": 31, "magnetic_order": "none"}, "notes_on_the_results": {"notes": ["Part of Sn 5p lies far down, among the s bands, which pull its lower mark down to −12.0 eV, and can pull its centre too, which comes out at −4.49 eV, so neither is given as a value.", "Within 1.5 eV of the Fermi level the density of states, per eV and atom and averaged over about 0.1 eV, is highest (0.80) at +0.75 eV. Within 1.5 eV of the Fermi level it is lowest (0.002) at −0.05 eV.", "The remaining notes are on the crystal's structure and ground state.", "The ground state's bands, in r²SCAN+rVV10, touch or overlap only slightly, and that functional can close a real gap."]}, "run_times": {"this_property": ["Our DFT code, r²SCAN+rVV10 single point with density of states (4 atoms, 8×8×8 k-mesh, 18×18×18 k-mesh for the density of states): 14 s on 16 vCPUs (AMD EPYC)."]}}